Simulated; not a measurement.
{"formula": "NaMgH3", "space_group": "Pnma", "property": "relaxed structure and formation energy", "method": {"name": "r²SCAN", "program": "dft", "known_error": "On compounds other than oxides and halides in our tests, it missed measured formation enthalpies by 0.06 eV per atom and volumes by 1.6% on average. Its competing phases and elements may have used any of our builds. Put on one zero, their energies agreed within 0.13 meV per atom in nine of ten, but about one magnetic run in fifty ended in another state."}, "notes": ["The hull is built from a list of measured and predicted phases of these elements, in the same method. Most of those were relaxed by a learned potential and then loosely by DFT, which in a few left the potential's cell as it was.", "The formation energy leaves out zero-point energy, which matters with so much hydrogen.", "A label such as H1 counts that element's sites, in the structure's order.", "The formation energy is relative to bcc Na, hcp Mg and H₂ molecules.", "The gap in r²SCAN is typically 20 to 30% too narrow, by our tests."], "values": {"formation_energy_eV_per_atom": -0.299, "energy_above_hull_meV_per_atom": 0, "cohesive_energy_eV_per_atom": 2.26, "band_gap_eV": 4.14, "gap_is_direct": true, "least_direct_gap_eV": 4.14, "density_g_per_cm3": 1.52, "volume_Å3_per_atom": 10.98, "magnetic_order": "none", "dimensions_of_bonding": 3, "is_polar": false, "nearest_neighbours_Å": {"Mg–H": 1.95, "Na–H": 2.29}, "neighbours": {"Na": "8 H at 2.29 to 2.67 Å", "Mg": "6 H at 1.95 Å [MgH₆ octahedron]", "H1": "2 Mg at 1.95 Å (154° apart) and 2 Na at 2.29 and 2.45 Å", "H2": "2 Mg at 1.95 Å (153° apart) and 3 Na (1 at 2.31, 1 at 2.62 and 1 at 2.67 Å)"}, "shortest_distances_of_other_pairs_Å": {"Na–Mg": 3.17, "Na–Na": 3.75, "Mg–Mg": 3.8}, "lowest_mixture_of_other_formulas": [{"formula": "Na2Mg3H8", "space_group": "C2/m", "share_of_atoms": 0.867, "formation_energy_eV_per_atom": -0.282, "structure_is_from": "Alexandria"}, {"formula": "NaH", "space_group": "Fm-3m", "share_of_atoms": 0.133, "formation_energy_eV_per_atom": -0.288, "structure_is_from": "the Materials Project"}], "energy_above_that_mixture_meV_per_atom": -16}, "measured": ["Measured at an unlisted temperature: a = 5.463 Å, b = 7.703 Å and c = 5.411 Å (Bouamrane et al., Materials Research Bulletin 35, 545, 2000; COD 1525701). The relaxed volume is 3.6% smaller. In the measured cell, the relaxed fractional coordinates put every atom but H within 0.09 Å of its measured place, and every H within 0.36 Å. A measured place of H is often rough, above all where it was found with X-rays, which hardly see H and put it too near the atom that it is bonded to.", "The calculation began from the structure of COD 1521853 (Rönnebro et al., Journal of Alloys and Compounds 299, 101, 2000).", "Measured: formation enthalpy -145 kJ/mol (from hydrogen's equilibrium pressures).", "Measured: formation enthalpy -145 kJ/mol, or -0.301 eV per atom (from hydrogen's equilibrium pressures).", "Measured: volume 11.38 Å³/atom (diffraction).", "Measured: volume 11.39 Å³/atom (diffraction)."], "structure": {"cell": {"a": 5.414, "b": 7.604, "c": 5.333}, "sites": [["Na", "4c", 0.0317, 0.25, 0.494], ["Mg", "4a", 0, 0, 0], ["H", "4c", -0.0245, 0.25, 0.92], ["H", "8d", 0.2074, 0.5418, 0.7062]], "relaxed_in": "r²SCAN", "before_relaxation": {"source": "a measured one, of the deuterated compound, from the Crystallography Open Database", "space_group": "Pnma", "cell": {"a": 5.465, "b": 7.694, "c": 5.412}, "sites": [["Na", "4c", 0.015, 0.25, 0.482], ["Mg", "4a", 0, 0, 0], ["H", "4c", 0.064, 0.25, 0.983], ["H", "8d", 0.208, 0.54, 0.708]]}}, "notes_on_the_results": {"notes": ["DFT reaches this structure both by itself and after a learned potential has taken the relaxation's first steps. No distortion of lower symmetry was looked for, except any that an order of spins or orbitals brings, so the crystal may be unstable against one.", "Through its 8 H, Na shares faces with 2 Mg, edges with 4 Na and 4 Mg, and corners with 6 Na and 2 Mg. Through its 6 H, Mg shares faces with 2 Na, edges with 4 Na, and corners with 2 Na and 6 Mg (Mg–H–Mg 153 to 154°).", "Another structure of this formula, one built by analogy in space group R-3c, lies 3 meV per atom above the crystal, which counts as a tie, and has nearly the same volume.", "The relaxed crystal is itself among the listed phases, one from the Materials Project, and the Materials Project or the COD lists a sample in its space group.", "No moments survive from a start with parallel spins.", "The band gap is direct, at Γ."]}, "run_times": {"relaxation_and_ground_state": ["r²SCAN single point, 3 runs (20 atoms): from 9 s to 12 s (both of those: 36 k-points, spin-polarised) on 4 vCPUs (AMD EPYC), summing to 31 s.", "r²SCAN relaxation, 2 runs (20 atoms, 36 k-points): 11 s (5 steps) and 12 s (6 steps) on 4 vCPUs (AMD EPYC).", "r²SCAN single point with band energies (20 atoms, 36 k-points, bands at 72 k-points): 7 s on 16 vCPUs (AMD EPYC).", "r²SCAN single point with band energies (20 atoms, 36 k-points, bands at 4 k-points): 7 s on 4 vCPUs (AMD EPYC).", "Together these used 5.9 vCPU-minutes."]}}